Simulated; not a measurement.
{"material": "amorphous Zr₃₆Al₂₆Nb₂₃Y₁₅ oxide", "nominal_atomic_percent": {"Al": 8.93, "Nb": 7.9, "O": 65.64, "Y": 5.15, "Zr": 12.37}, "how_its_cells_were_made": "The learned potential PET-MAD-S 1.6 cooled 6 melts of about 100 atoms (starting temperature 3800 to 4400 K) at 84 to 97 K/ps, with its pressure corrected to DFT's, to 45% of their starting temperature, and then to 300 K in a few ps. VASP, in r²SCAN+rVV10 without spin, then relaxed each glass's atoms and volume at 0 K. Springs kept the hot anions from pairing. So fast a quench leaves more disorder than a real glass has, and the composition may really crystallise or unmix.", "cell": "Number 4 of 6. One cell's values scatter about the glass's.", "atoms_in_the_cell": {"Al": 9, "Nb": 8, "O": 65, "Y": 5, "Zr": 12}, "structure": {"method": "A learned potential's quench, last relaxed in r²SCAN+rVV10 by our DFT code.", "cubic_cell_side_angstrom": 10.579, "positions_angstrom": {"Al": [[5.01, 0.56, 3.27], [4.12, 9.94, 8.0], [5.3, 1.17, 10.39], [2.4, 5.11, 9.46], [2.17, 8.65, 10.18], [3.5, 8.41, 2.73], [7.47, 0.6, 1.43], [8.69, 1.72, 9.95], [2.93, 6.18, 4.25]], "Nb": [[8.93, 6.1, 2.04], [2.32, 0.61, 1.61], [4.78, 5.24, 7.15], [7.65, 8.68, 3.62], [0.26, 4.05, 5.02], [4.74, 7.66, 10.55], [7.37, 9.2, 9.03], [8.87, 10.44, 5.94]], "O": [[5.64, 2.94, 10.42], [6.96, 4.14, 5.81], [10.54, 4.82, 2.22], [8.02, 1.52, 5.73], [9.54, 5.53, 5.19], [5.61, 6.31, 9.82], [1.43, 5.74, 5.07], [9.5, 7.59, 3.24], [1.82, 3.32, 4.26], [3.65, 1.98, 2.84], [2.04, 3.52, 8.67], [1.17, 10.14, 0.1], [1.12, 2.07, 1.46], [7.9, 9.56, 1.95], [2.83, 1.7, 5.95], [10.27, 1.49, 9.15], [8.43, 5.92, 0.2], [3.12, 9.19, 1.11], [7.33, 9.27, 5.64], [8.05, 2.89, 8.73], [8.85, 3.34, 0.34], [3.36, 5.75, 8.14], [7.16, 0.72, 10.15], [8.49, 10.4, 7.88], [5.47, 3.84, 3.43], [9.39, 5.56, 8.15], [0.2, 3.28, 6.63], [9.25, 9.12, 9.93], [6.86, 7.06, 4.55], [9.58, 2.96, 4.01], [3.57, 1.45, 0.31], [4.8, 1.0, 8.58], [5.87, 4.91, 1.26], [5.65, 6.85, 6.78], [3.36, 5.08, 2.82], [7.89, 4.82, 2.99], [2.27, 0.14, 8.18], [5.54, 1.65, 4.63], [10.52, 7.22, 0.98], [5.68, 0.74, 1.61], [4.03, 5.12, 5.33], [4.73, 7.35, 1.85], [3.92, 9.73, 6.25], [5.92, 9.55, 3.69], [0.89, 8.23, 8.94], [0.11, 0.05, 6.49], [4.49, 3.24, 6.94], [0.72, 5.4, 9.95], [6.09, 8.99, 10.46], [7.29, 7.19, 2.18], [3.5, 10.14, 3.33], [1.66, 8.4, 5.33], [5.91, 9.35, 7.78], [7.8, 1.95, 2.53], [1.05, 10.46, 2.89], [3.7, 8.75, 9.21], [6.29, 4.6, 8.18], [9.21, 9.89, 4.13], [9.27, 0.87, 0.94], [4.21, 7.48, 4.25], [7.83, 7.5, 8.56], [2.71, 6.9, 10.56], [2.06, 7.26, 2.88], [2.95, 4.42, 0.43], [9.46, 8.04, 6.37]], "Y": [[7.96, 6.17, 6.59], [10.34, 3.71, 8.72], [6.58, 2.42, 7.27], [1.98, 10.42, 5.1], [10.13, 9.43, 1.6]], "Zr": [[7.3, 3.0, 4.18], [9.82, 2.65, 1.99], [0.09, 7.36, 5.01], [1.68, 5.8, 1.49], [5.81, 5.93, 3.06], [6.98, 4.49, 10.11], [5.41, 8.57, 5.67], [3.01, 2.01, 7.9], [4.37, 3.47, 1.48], [0.19, 10.23, 8.6], [3.8, 3.07, 4.71], [9.86, 7.01, 9.49]]}}, "density": {"method": "The volume that VASP's r²SCAN+rVV10 gave after the learned potential's quench.", "known_error": "It was 4% from the measured density (root mean square) in 45 oxide glasses and dense films.", "g_per_cm3": 5.0}, "thermal_conductivity": {"method": "Calculated by the harmonic theory of Allen and Feldman, in r²SCAN+rVV10 without spin, by our plane-wave PAW DFT code. That relaxed the cell's atoms again at its volume, to 0.003 eV/Å, and found its force constants by perturbation theory, at 500 eV and Γ. They were interpolated to 4×4×4 wavevectors, with the long-ranged forces of the Born charges. A mode's diffusivity sums its couplings to the others by the heat flux, and we gave that sum's delta function a Gaussian's standard deviation of 1.2 meV, which is four spacings of the lower half of the modes. The modes have Bose–Einstein statistics, and the structure is frozen at every temperature. Anharmonicity, the long free paths of sound waves, any electrons' heat and a film's interfaces are left out.", "known_error": "It usually reads low, and it failed its check on films. For about 55 bulk oxide glasses at room temperature, it gave a median 0.8 of the measured value, and 0.65 to 1.1 for eight in ten. About a quarter of those were measured as diffusivities, which we multiplied by our own heat capacities. For 19 oxide and nitride films the median was 0.8 too, but that range was 0.5 to 1.6, and it predicted the changes between one laboratory's films no better than assuming none. In–Zn and In–Ga–Zn oxides read 0.45 to 0.75, and no oxide of Hf or Zr could be checked. Other temperatures are nearly unchecked, and the cold values can be much lower still, as Si₃N₄'s was at 100 K.", "at_300_k_w_per_m_k": 1.01, "along_x_y_and_z_at_300_k_w_per_m_k": [1.02, 1.04, 0.983], "by_temperature_w_per_m_k": {"100 K": 0.467, "150 K": 0.672, "200 K": 0.824, "250 K": 0.934, "300 K": 1.01, "400 K": 1.11, "500 K": 1.17, "600 K": 1.2}}, "dielectric_response": {"method": "Perturbation theory in r²SCAN+rVV10 by our DFT code, on a shifted 2×2×2 mesh, with the ions' part from the harmonic modes at Γ. One soft mode can dominate that part in a cell.", "known_error": "These weren't themselves checked against measurements. In 356 oxide cells both constants were a median 2% above those of a method in VASP, whose static constant erred by about 25% against measured oxides. That one was 1.6 to 1.8 times too high for five of nine films with much La or Zr, and only 0.4 to 0.6 of the four highest measured constants, those of Nb₂O₅, SrTa₂O₆, LaLuO₃ and a bismuth borate.", "electronic_dielectric_constant": 4.38, "static_dielectric_constant": 22.8, "mean_born_charges_e": {"Al": 3.14, "Nb": 5.76, "O": -2.39, "Y": 4.05, "Zr": 5.09}}, "run_times": ["r²SCAN+rVV10 relaxation, perturbation theory with a field and Allen–Feldman sums in our DFT code (99 atoms): 385 s on 16 vCPUs (AMD EPYC)."]}